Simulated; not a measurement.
{"material": "amorphous Sc₂Si₂O₇ on monolayer MoS₂", "family": "amorphous insulators on monolayer channels", "design": {"channel": "MoS2", "host": "Si", "guest": "Sc", "share": 0.5, "nitrogen": 0}, "what": "one periodic stack of amorphous Sc₂Si₂O₇ and monolayer MoS₂, with two interfaces", "formula": "Mo12Sc22H8O81S24Si22", "method": "A stack is periodic, with one perfect trigonal prismatic sheet of 12 formula units between the two faces of a film of the insulator. The film was melted and quenched alone by the learned potential PET-MAD, with every mass set to 25 u, and four hydrogens on each face, which extra anions balance (two H₂O in an oxide). Restraints kept it within 21 Å, the anions apart, and each hydrogen on an anion near its face. That potential, with D3's dispersion, laid the sheet on the film and set the stack's height. Then r²SCAN+rVV10 relaxed its atoms for up to about eight steps at Γ, and r²SCAN at one other k-point lined up the sheet and the film's middle by the potentials at their atoms. The insulator's edges are medians over 6 cells of the glass alone, which PET-MAD quenched and r²SCAN relaxed. They are from PBE0 with 1/ε∞ of exact exchange, in one snapshot of PET-MAD's zero-point and 300 K vibrations. The sheet is cut from the 2H crystal, as r²SCAN+rVV10 relaxes that. Its edges are the free sheet's in HSE06, each moved as spin–orbit coupling moves r²SCAN's. The code is our DFT code, but for the crystal, the spin–orbit shifts and the glass's ε∞, which are VASP's.", "check_against_measurements": {"summary": "This method failed its check, against 20 barriers for holes by photoemission on MoS₂ and WS₂ of one or more layers. A change of insulator was 1.31 eV off (root mean square), where 0.5 was allowed and predicting no change gives 1.28. The values were 1.0 eV off, and the worst, one each of TiO₂ and ZnO, 2.5 eV. Three changes of channel on silica were 0.95 eV off, against 0.57. Six conduction edges by internal photoemission were from 0.4 eV too low to 1.4 eV too high. These figures are from before hydrogen was tethered to the anions in the melt. The channel's gap, which the barrier for electrons subtracts, is unchecked, as are the density, the permittivity and the bonds.", "properties": {}}, "caveats": ["The barriers rest on the dipoles of the film's faces, which the potential and the assumed amount of hydrogen set, and the standard errors leave that out. The potential feels no long-range field, and nothing keeps a film unpolarised. So a stack's barriers are for the film's middle, between faces whose own can differ by 2 eV. An insulator that is grown on a sheet may meet it quite differently, and its screening of the sheet's gap isn't included.", "A stack has a gap if r²SCAN gives it over 0.3 eV at its one k-point. The others are averaged in, and the mean is unsound if they are the majority.", "By our own rule, a cell is partly crystallised if its cations' strongest Bragg peak is over half a perfect crystal's. Glassy ones have 0.15 to 0.4 of it, and some lie between.", "The hybrid's gaps of these glasses can miss those of real films by about 2 eV either way. Silica's is 9.9 eV against a measured 8.9 (Afanas'ev and Stesmans, 2000).", "The quick quench leaves defects in some films, such as molecules of water, or silicon with under four anions."], "against_photoemission": "This very pair wasn't compared. In the check's SiO₂ on monolayer MoS₂, the insulator's conduction edge over the channel's valence edge is 1.41 eV above one group's measured value. In the check's SiO₂ on multilayer MoS₂, the insulator's conduction edge over the channel's valence edge is 0.97 eV above one group's measured value. This design may miss by another amount.", "this_stack": {"electron_barrier_ev": 3.303, "hole_barrier_ev": 2.069, "r2scan_gap_at_one_k_point_ev": 1.965}, "mean_of_all_stacks": {"electron_barrier_ev": 2.617, "hole_barrier_ev": 2.756, "percent_with_a_gap": 100.0}, "partly_crystallised": false, "strongest_bragg_peak_of_the_cations": 0.209, "closest_pair_across_without_hydrogen": {"atoms": "S–O", "angstrom": 2.83}, "hydrogens_on_no_anion": 0, "quench_ps": 13.8, "structure_from_learned_potential": {"lattice_angstrom": [[11.0, 0.0, 0.0], [-5.5, 9.526, 0.0], [0.0, 0.0, 26.753]], "sites_fractional": [["Mo", 0.1562, 0.6743, 0.0611], ["S", 0.8212, 0.3394, 0.0031], ["S", 0.8169, 0.3377, 0.1179], ["Mo", 0.3221, 0.0066, 0.0612], ["S", 0.9886, 0.6737, 0.0033], ["S", 0.9882, 0.6732, 0.1191], ["Mo", 0.1554, 0.174, 0.0615], ["S", 0.8219, 0.8403, 0.0034], ["S", 0.8213, 0.8399, 0.1193], ["Mo", 0.3238, 0.5068, 0.0611], ["S", 0.9883, 0.1753, 0.0041], ["S", 0.9882, 0.1737, 0.1198], ["Mo", 0.4885, 0.8392, 0.061], ["S", 0.1556, 0.5065, 0.0035], ["S", 0.1577, 0.508, 0.1186], ["Mo", 0.4881, 0.3395, 0.0611], ["S", 0.1553, 0.007, 0.0034], ["S", 0.1556, 0.007, 0.1194], ["Mo", 0.6546, 0.6728, 0.0612], ["S", 0.3215, 0.3397, 0.0031], ["S", 0.3229, 0.3404, 0.1194], ["Mo", 0.8213, 0.0069, 0.0614], ["S", 0.4889, 0.673, 0.0028], ["S", 0.4894, 0.6738, 0.1192], ["Mo", 0.6523, 0.1709, 0.0605], ["S", 0.3222, 0.8402, 0.003], ["S", 0.3227, 0.8406, 0.1192], ["Mo", 0.82, 0.5066, 0.0609], ["S", 0.4871, 0.1727, 0.0028], ["S", 0.4878, 0.1731, 0.1191], ["Mo", 0.9885, 0.8405, 0.0613], ["S", 0.6542, 0.5065, 0.0029], ["S", 0.6541, 0.5066, 0.1194], ["Mo", 0.988, 0.3398, 0.0616], ["S", 0.6551, 0.0056, 0.0028], ["S", 0.6539, 0.0063, 0.1191], ["O", 0.5534, 0.3073, 0.7021], ["O", 0.6836, 0.2354, 0.7709], ["Sc", 0.3824, 0.3142, 0.4055], ["O", 0.6305, 0.9796, 0.7115], ["O", 0.8656, 0.7768, 0.7898], ["O", 0.5921, 0.34, 0.5349], ["O", 0.427, 0.8981, 0.7714], ["O", 0.8703, 0.8722, 0.5529], ["O", 0.7992, 0.6887, 0.6735], ["O", 0.1021, 0.3229, 0.8231], ["Si", 0.4909, 0.6506, 0.3865], ["Si", 0.1302, 0.0692, 0.7482], ["Sc", 0.6477, 0.6319, 0.2885], ["O", 0.903, 0.8327, 0.4161], ["Si", 0.6672, 0.3633, 0.7508], ["O", 0.0047, 0.082, 0.9102], ["Si", 0.6929, 0.3974, 0.3302], ["Sc", 0.5086, 0.1171, 0.3758], ["Si", 0.1262, 0.6074, 0.7004], ["Si", 0.4624, 0.6094, 0.6042], ["O", 0.5146, 0.3001, 0.3294], ["Sc", 0.1899, 0.3919, 0.761], ["Sc", 0.5735, 0.1783, 0.4938], ["O", 0.1834, 0.6663, 0.5861], ["O", 0.9753, 0.4358, 0.2146], ["O", 0.6798, 0.5675, 0.4889], ["O", 0.5487, 0.5453, 0.5755], ["O", 0.0615, 0.9249, 0.7139], ["Sc", 0.1389, 0.1954, 0.8582], ["O", 0.0602, 0.7191, 0.2474], ["Si", 0.705, 0.7599, 0.6801], ["Sc", 0.454, 0.7473, 0.7355], ["Sc", 0.8248, 0.2321, 0.4154], ["Sc", 0.156, 0.3109, 0.6482], ["O", 0.1191, 0.7868, 0.4168], ["O", 0.995, 0.2497, 0.3846], ["O", 0.0447, 0.3855, 0.5985], ["O", 0.0484, 0.5263, 0.3682], ["Si", 0.0098, 0.6408, 0.3892], ["Si", 0.2455, 0.3774, 0.494], ["O", 0.6246, 0.0542, 0.4155], ["Si", 0.2273, 0.0625, 0.3237], ["O", 0.3602, 0.5815, 0.7767], ["O", 0.0799, 0.9445, 0.3001], ["Si", 0.8697, 0.2697, 0.6023], ["Sc", 0.8323, 0.4975, 0.5028], ["O", 0.8085, 0.4867, 0.7239], ["Sc", 0.1399, 0.024, 0.6429], ["O", 0.1146, 0.229, 0.5076], ["Sc", 0.0557, 0.1324, 0.4291], ["Sc", 0.1787, 0.4347, 0.3659], ["O", 0.1084, 0.6959, 0.7489], ["O", 0.6836, 0.0974, 0.8655], ["O", 0.3642, 0.9165, 0.5696], ["O", 0.2529, 0.9118, 0.6531], ["O", 0.8503, 0.6163, 0.5745], ["O", 0.7111, 0.5493, 0.3449], ["O", 0.7477, 0.9495, 0.8045], ["O", 0.2307, 0.3553, 0.4327], ["O", 0.8469, 0.1822, 0.6551], ["Sc", 0.6644, 0.9361, 0.46], ["Sc", 0.2776, 0.8907, 0.7288], ["O", 0.1199, 0.0112, 0.4676], ["O", 0.6159, 0.6813, 0.8335], ["Sc", 0.9255, 0.7021, 0.7368], ["O", 0.3307, 0.3865, 0.3363], ["Si", 0.3901, 0.2632, 0.7071], ["O", 0.3115, 0.4869, 0.6208], ["Si", 0.7184, 0.0206, 0.6609], ["O", 0.1053, 0.1856, 0.7193], ["O", 0.2012, 0.1312, 0.374], ["Sc", 0.7288, 0.6427, 0.4184], ["Sc", 0.9966, 0.5214, 0.289], ["Si", 0.2193, 0.8241, 0.6006], ["O", 0.2886, 0.1799, 0.2775], ["O", 0.8341, 0.1607, 0.558], ["O", 0.0185, 0.62, 0.662], ["O", 0.0654, 0.1304, 0.6083], ["O", 0.547, 0.6815, 0.6564], ["O", 0.2945, 0.7216, 0.6913], ["O", 0.6085, 0.7603, 0.4268], ["O", 0.3988, 0.3904, 0.5001], ["O", 0.5643, 0.7063, 0.3323], ["O", 0.1131, 0.0566, 0.8065], ["O", 0.5133, 0.5179, 0.405], ["Si", 0.505, 0.902, 0.5693], ["Si", 0.0367, 0.8534, 0.449], ["O", 0.8388, 0.7525, 0.2627], ["O", 0.5696, 0.9805, 0.5164], ["O", 0.6048, 0.9838, 0.616], ["O", 0.7634, 0.3007, 0.4739], ["Si", 0.7316, 0.7973, 0.7973], ["O", 0.3605, 0.338, 0.8602], ["O", 0.864, 0.071, 0.4619], ["Sc", 0.8178, 0.5182, 0.6434], ["O", 0.3692, 0.3741, 0.7402], ["O", 0.4658, 0.1964, 0.4347], ["O", 0.8696, 0.5628, 0.4237], ["O", 0.7878, 0.9185, 0.6582], ["O", 0.1354, 0.4517, 0.2908], ["O", 0.3343, 0.6192, 0.3909], ["Si", 0.4036, 0.3369, 0.2948], ["O", 0.1075, 0.4521, 0.7046], ["O", 0.9794, 0.7462, 0.498], ["O", 0.7898, 0.4206, 0.2822], ["Si", 0.5541, 0.4627, 0.5261], ["O", 0.7875, 0.3535, 0.6054], ["O", 0.3063, 0.2273, 0.6538], ["O", 0.3019, 0.1072, 0.7369], ["O", 0.006, 0.5007, 0.5175], ["Sc", 0.4821, 0.4962, 0.8073], ["O", 0.2407, 0.5035, 0.5233], ["Si", 0.1211, 0.5173, 0.5563], ["O", 0.0936, 0.8608, 0.5842], ["O", 0.7151, 0.2917, 0.3665], ["O", 0.6535, 0.7479, 0.7387], ["Si", 0.9837, 0.7846, 0.2858], ["O", 0.5009, 0.4556, 0.2561], ["O", 0.6119, 0.4278, 0.7926], ["O", 0.473, 0.7403, 0.5709], ["O", 0.3369, 0.0103, 0.3363], ["Sc", 0.6369, 0.044, 0.7834], ["Sc", 0.9503, 0.0788, 0.5425], ["Si", 0.938, 0.7746, 0.5537], ["O", 0.9833, 0.6862, 0.3321], ["H", 0.046, 0.7203, 0.2118], ["H", 0.1517, 0.4005, 0.2652], ["H", 0.8848, 0.3942, 0.1981], ["H", 0.0448, 0.4585, 0.1883], ["H", 0.7447, 0.0589, 0.8718], ["H", 0.4207, 0.3009, 0.8687], ["H", 0.9563, 0.9814, 0.9117], ["H", 0.736, 0.1957, 0.8739]]}, "structure_after_r2scan": {"lattice_angstrom": [[11.0, 0.0, 0.0], [-5.5, 9.526, 0.0], [0.0, 0.0, 26.753]], "sites_fractional": [["Mo", 0.1308, 0.7152, 0.0478], ["S", 0.7977, 0.3813, 0.9896], ["S", 0.795, 0.38, 0.106], ["Mo", 0.2973, 0.0478, 0.0475], ["S", 0.9638, 0.7143, 0.9894], ["S", 0.964, 0.715, 0.1063], ["Mo", 0.1302, 0.2148, 0.0478], ["S", 0.7967, 0.881, 0.9894], ["S", 0.7975, 0.8815, 0.106], ["Mo", 0.298, 0.5478, 0.0479], ["S", 0.9638, 0.2168, 0.9898], ["S", 0.9637, 0.214, 0.1065], ["Mo", 0.4641, 0.8808, 0.0476], ["S", 0.1305, 0.5477, 0.9898], ["S", 0.1322, 0.5489, 0.106], ["Mo", 0.464, 0.381, 0.0475], ["S", 0.1304, 0.0482, 0.9892], ["S", 0.1307, 0.0479, 0.1059], ["Mo", 0.6307, 0.7143, 0.0478], ["S", 0.2967, 0.3812, 0.9893], ["S", 0.2977, 0.3808, 0.1061], ["Mo", 0.7975, 0.0482, 0.0476], ["S", 0.4641, 0.714, 0.9893], ["S", 0.4646, 0.7147, 0.1061], ["Mo", 0.63, 0.2136, 0.0474], ["S", 0.2972, 0.8809, 0.9892], ["S", 0.2979, 0.8819, 0.106], ["Mo", 0.7969, 0.548, 0.0479], ["S", 0.4637, 0.2143, 0.9889], ["S", 0.4637, 0.2141, 0.1058], ["Mo", 0.9638, 0.8814, 0.0475], ["S", 0.6309, 0.5479, 0.9892], ["S", 0.6301, 0.5474, 0.1062], ["Mo", 0.9638, 0.3813, 0.0485], ["S", 0.6306, 0.0471, 0.989], ["S", 0.6304, 0.0475, 0.1059], ["O", 0.5548, 0.2673, 0.7103], ["O", 0.7053, 0.2165, 0.7772], ["Sc", 0.385, 0.3118, 0.4096], ["O", 0.6592, 0.9685, 0.7178], ["O", 0.8781, 0.7432, 0.7953], ["O", 0.5618, 0.2976, 0.5431], ["O", 0.4511, 0.88, 0.7774], ["O", 0.8761, 0.8516, 0.5603], ["O", 0.8106, 0.6647, 0.6744], ["O", 0.1133, 0.3093, 0.8266], ["Si", 0.4987, 0.6525, 0.3927], ["Si", 0.1257, 0.046, 0.7521], ["Sc", 0.6464, 0.6266, 0.2941], ["O", 0.8899, 0.814, 0.4213], ["Si", 0.6772, 0.3362, 0.7559], ["O", 0.9653, 0.0665, 0.9042], ["Si", 0.6933, 0.3872, 0.3332], ["Sc", 0.5033, 0.1065, 0.3787], ["Si", 0.144, 0.5935, 0.7046], ["Si", 0.4733, 0.5967, 0.6077], ["O", 0.5146, 0.2913, 0.3313], ["Sc", 0.2031, 0.3741, 0.7639], ["Sc", 0.5687, 0.1614, 0.4961], ["O", 0.1911, 0.6491, 0.5919], ["O", 0.973, 0.4543, 0.2118], ["O", 0.6782, 0.5282, 0.4919], ["O", 0.5519, 0.5296, 0.5761], ["O", 0.0497, 0.904, 0.7174], ["Sc", 0.1373, 0.1778, 0.8625], ["O", 0.0612, 0.7297, 0.2502], ["Si", 0.7205, 0.7399, 0.6827], ["Sc", 0.4748, 0.7283, 0.7405], ["Sc", 0.8209, 0.2226, 0.4195], ["Sc", 0.1676, 0.295, 0.6502], ["O", 0.1187, 0.7967, 0.42], ["O", 0.0014, 0.2652, 0.388], ["O", 0.058, 0.3677, 0.5992], ["O", 0.0695, 0.5473, 0.367], ["Si", 0.0182, 0.6487, 0.3911], ["Si", 0.2525, 0.3772, 0.4951], ["O", 0.6112, 0.0467, 0.4243], ["Si", 0.2215, 0.0595, 0.3288], ["O", 0.3758, 0.5599, 0.7798], ["O", 0.0702, 0.9468, 0.3057], ["Si", 0.884, 0.2457, 0.6021], ["Sc", 0.8519, 0.4909, 0.5043], ["O", 0.8119, 0.461, 0.7259], ["Sc", 0.1491, 0.006, 0.6496], ["O", 0.1124, 0.2346, 0.507], ["Sc", 0.0565, 0.145, 0.4307], ["Sc", 0.1869, 0.4432, 0.3671], ["O", 0.1244, 0.6805, 0.7532], ["O", 0.7577, 0.1154, 0.8659], ["O", 0.3734, 0.9026, 0.5799], ["O", 0.2518, 0.8874, 0.6614], ["O", 0.8611, 0.5938, 0.5774], ["O", 0.7097, 0.5376, 0.349], ["O", 0.7645, 0.9191, 0.8106], ["O", 0.2377, 0.3629, 0.4339], ["O", 0.8695, 0.1662, 0.6566], ["Sc", 0.665, 0.9316, 0.4659], ["Sc", 0.2999, 0.8735, 0.7365], ["O", 0.0875, 0.0009, 0.4778], ["O", 0.6274, 0.6511, 0.8371], ["Sc", 0.9365, 0.6785, 0.7387], ["O", 0.3343, 0.385, 0.3397], ["Si", 0.395, 0.2342, 0.7138], ["O", 0.3227, 0.4746, 0.6254], ["Si", 0.7391, 0.006, 0.6655], ["O", 0.1124, 0.1684, 0.7218], ["O", 0.1982, 0.1287, 0.3797], ["Sc", 0.7258, 0.6224, 0.4237], ["Sc", 0.0027, 0.5292, 0.2906], ["Si", 0.2255, 0.805, 0.608], ["O", 0.2848, 0.1755, 0.2823], ["O", 0.8536, 0.1325, 0.5598], ["O", 0.0309, 0.6013, 0.6673], ["O", 0.0887, 0.1165, 0.6088], ["O", 0.5611, 0.6636, 0.6602], ["O", 0.3133, 0.7078, 0.6967], ["O", 0.6074, 0.7505, 0.4367], ["O", 0.3986, 0.374, 0.4998], ["O", 0.5798, 0.7131, 0.3398], ["O", 0.1091, 0.04, 0.8105], ["O", 0.5154, 0.5147, 0.4083], ["Si", 0.5167, 0.8936, 0.5769], ["Si", 0.0252, 0.8465, 0.4546], ["O", 0.8336, 0.7499, 0.266], ["O", 0.5753, 0.9751, 0.5241], ["O", 0.62, 0.9742, 0.623], ["O", 0.7623, 0.2923, 0.4787], ["Si", 0.7457, 0.7669, 0.8016], ["O", 0.3599, 0.3135, 0.8685], ["O", 0.8599, 0.0707, 0.4562], ["Sc", 0.8309, 0.4923, 0.6459], ["O", 0.3768, 0.3444, 0.7482], ["O", 0.4649, 0.1912, 0.4367], ["O", 0.881, 0.5558, 0.4259], ["O", 0.8032, 0.8995, 0.6615], ["O", 0.1358, 0.4523, 0.291], ["O", 0.3431, 0.6248, 0.3932], ["Si", 0.4042, 0.3318, 0.2984], ["O", 0.1242, 0.4377, 0.7077], ["O", 0.9829, 0.7346, 0.5022], ["O", 0.7963, 0.417, 0.2862], ["Si", 0.5489, 0.4328, 0.5298], ["O", 0.8015, 0.3301, 0.6052], ["O", 0.3175, 0.2085, 0.6598], ["O", 0.2957, 0.0756, 0.7415], ["O", 0.0234, 0.4905, 0.5191], ["Sc", 0.4899, 0.4645, 0.8137], ["O", 0.2621, 0.5046, 0.5278], ["Si", 0.1339, 0.5051, 0.5597], ["O", 0.1009, 0.8413, 0.5897], ["O", 0.7112, 0.2783, 0.369], ["O", 0.6727, 0.7261, 0.742], ["Si", 0.9798, 0.7876, 0.2895], ["O", 0.5025, 0.4512, 0.26], ["O", 0.6218, 0.4002, 0.798], ["O", 0.4866, 0.7324, 0.5769], ["O", 0.3267, 0.0019, 0.3405], ["Sc", 0.6662, 0.0261, 0.7903], ["Sc", 0.9795, 0.0587, 0.5441], ["Si", 0.945, 0.7554, 0.5598], ["O", 0.98, 0.6884, 0.3349], ["H", 0.046, 0.7327, 0.2148], ["H", 0.143, 0.3943, 0.2657], ["H", 0.8775, 0.4087, 0.1996], ["H", 0.0346, 0.4792, 0.1829], ["H", 0.828, 0.091, 0.8784], ["H", 0.4143, 0.2849, 0.8884], ["H", 0.9058, 0.972, 0.8916], ["H", 0.8036, 0.2167, 0.8644]]}, "definitions": "The barrier for holes is the channel's valence edge less the insulator's, and that for electrons is the insulator's conduction edge less the channel's. By our own rule, the glass's valence edge passes over one filled level for every 20 anions, which in oxides usually puts it 0.2 to 0.7 eV under the highest, and with nitrogen can put it further. Its conduction edge passes over up to as many empty levels that are spread over fewer than ten atoms.", "run_times": ["r²SCAN and HSE06 on the channel in our DFT code, 2 runs (3 to 12 atoms): 8 to 30 s each on 16 vCPUs (AMD EPYC, Intel Xeon).", "melt, quench and vibrations of the glass with PET-MAD, 6 runs (110 atoms): 1,724 to 2,504 s each on 4 vCPUs (AMD EPYC).", "r²SCAN relaxation of the glass in our DFT code, 6 runs (110 atoms): 144 to 370 s each on 16 vCPUs (AMD EPYC, Intel Xeon).", "levels of the glass in our DFT code, once with HSE06 and twice with dielectric-dependent PBE0, 6 runs (110 atoms): 204 to 1,012 s each on 16 vCPUs (AMD EPYC).", "melt and quench of the film with PET-MAD, 16 runs (133 atoms): 1,835 to 2,863 s each on 4 vCPUs (AMD EPYC).", "relaxation of the sheet on the film with PET-MAD and D3, 16 runs (169 atoms): 465 to 629 s each on 4 vCPUs (AMD EPYC).", "r²SCAN+rVV10 relaxation of the stack in our DFT code, 16 runs (169 atoms): 57 to 307 s each on 16 vCPUs (AMD EPYC, Intel Xeon)."]}